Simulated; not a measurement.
{"formula": "Li2TeBr6", "space_group": "P-31m", "property": "refractive index and optical absorption", "method": {"name": "r²SCAN with spin–orbit coupling, by independent particles, with the shift that would give HSE06's gap without the coupling, and without excitons, local fields or phonons", "program": "dft", "known_error": "In our tests it missed 15 measured gaps of compounds of Tl, Pb or Bi by 0.4 eV on average, mostly too low, and eight refractive indices were 4% too high."}, "notes": ["Each transition is smeared by 0.1 eV, which limits how well an onset is placed.", "Local fields would lower the index and the absorption most for light polarised perpendicular to its layers. In our tests on four layered semiconductors, that index less the one within the layers was 0.2 to 0.6 too high, so a large birefringence may be half the real one, and a small one many times too small or of the wrong sign.", "The onsets share the error of HSE06's gap. In our tests on 150 semiconductors to which it gave 1 to 4 eV, HSE06 missed the measured gap by 0.3 eV on average, and was up to about 1 eV too narrow in ionic ones.", "The remaining notes are on the crystal's structure and ground state.", "The gap of a halide in r²SCAN+rVV10 is typically 25 to 35% too narrow, by our tests.", "With spin–orbit coupling a gap in r²SCAN+rVV10 is usually too narrow, so it needn't be nearer the real one than the gap without."], "values": {"refractive_index_at_long_wavelengths": 2.36, "electronic_permittivity": 5.56, "refractive_index_at_589_nm": 2.65, "refractive_index_at_589_nm_by_polarisation": {"across c": 2.68, "along c": 2.59}, "birefringence_at_long_wavelengths": 0.068, "birefringence_at_589_nm": 0.088, "abbe_number": null, "onset_of_direct_absorption_at_1_per_μm_eV": 2.53, "onset_above_band_gap_eV": 0.0, "onset_of_direct_absorption_at_10_per_μm_eV": 2.78, "direct_absorption_at_589_nm_per_μm": 0, "efficiency_of_an_ideal_solar_cell_0.5_μm_thick_by_direct_absorption_percent": 11.6}, "structure": {"cell": {"a": 6.723, "c": 6.286}, "sites": [["Li", "2c", "1/3", "2/3", 0], ["Te", "1a", 0, 0, 0], ["Br", "6k", 0.3336, 0, 0.2458]], "relaxed_in": "r²SCAN+rVV10", "starting_structure": "a calculated one, made by putting other elements into a structure from the Materials Project or the Crystallography Open Database and relaxing it with the learned potential PET-OMat"}, "ground_state": {"method": "r²SCAN+rVV10", "program": "dft", "energy_above_hull_meV_per_atom": 0, "magnetic_order": "none"}, "notes_on_the_results": {"notes": ["Every transition is moved up by 0.39 eV, which without the coupling would make the least direct gap 2.89 eV, as in HSE06. The coupling narrows r²SCAN's least direct gap by 0.36 eV, to 2.13 eV, which the shift makes 2.52 eV. It narrows r²SCAN's band gap by 0.36 eV, and the same change turns the 2.89 eV in HSE06 into 2.52 eV.", "Up to 10 eV, the mean ε₂, smoothed by 0.1 eV, has peaks of 6.2 at 3.6 eV, 8.3 at 4.8 eV and 6.4 at 9.4 eV.", "The mean index rises by 0.4474 from 656 to 486 nm, for an Abbe number of 3.7, which doesn't count, since the crystal absorbs at or near those wavelengths.", "Sunlight (AM1.5G) offers 5.9 mA/cm² above the band gap of 2.52 eV, of which a film 500 nm thick on a mirror, with no reflection at its front, absorbs 5.7. With only the radiative loss of a perfect absorber with that gap, a film's efficiency would be 11.6%.", "Without the coupling, by the same functional and shift, absorption would reach 1 per μm at 2.89 eV, which is at its band gap of 2.89 eV; the index at 589 nm would be 2.60; the Abbe number would be 5.5; a film's efficiency would be 5.9%."]}, "run_times": {"this_property": ["r²SCAN single point, 2 runs (9 atoms): 6 s (4×4×4 k-mesh) and 10 s (192 k-points) on 4 vCPUs (Intel Xeon).", "r²SCAN single point with band energies, 2 runs (9 atoms, 4×4×4 k-mesh): 7 s (bands at 29 k-points) and 8 s (bands at 48 k-points) on 4 vCPUs (Intel Xeon).", "HSE06 single point (9 atoms, 4×4×4 k-mesh): 7 s on 16 vCPUs (AMD EPYC).", "r²SCAN+SOC single point with band energies (9 atoms, 4×4×4 k-mesh, with a search for the band edges over many further k-points): 4 s on 16 vCPUs (AMD EPYC).", "r²SCAN+SOC single point with independent-particle optics (9 atoms, 96 k-points, 6,144-point k-mesh for the optics, 154 bands): 3.4 min on 16 vCPUs (AMD EPYC).", "r²SCAN single point with independent-particle optics (9 atoms, 96 k-points, 6,144-point k-mesh for the optics, 77 bands): 31 s on 16 vCPUs (AMD EPYC).", "r²SCAN single point with independent-particle optics (9 atoms, 81 k-points, 77 bands, k·p interpolation between the k-points): 28 s on 4 vCPUs (Intel Xeon).", "Together these used 70 vCPU-minutes."]}}